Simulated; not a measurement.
{"formula": "GeS", "space_group": "Pnma", "property": "point defect", "of": {"defect": "Al on Ge's site"}, "method": {"name": "HSE06 supercell at one k-point, with the atoms held where r²SCAN+rVV10 left them after a search in PBEsol, and corrected for its size", "program": "VASP 6.6.1, with our DFT code for the band gap and the permittivities, and pydefect 0.10.1 for the correction", "known_error": "Twenty donors' levels were 0.13 eV from measured ones on average, but the eight deeper than 0.1 eV were 0.3 off and the worst 1.2."}, "notes": ["Charges from +1 to −1 were calculated, in a supercell of 48 atoms whose images lie 9.6 Å apart. There, at one mean-value k-point, away from Γ, VASP relaxed seven defect structures with PBEsol, and then, with r²SCAN+rVV10, the best at each charge that the defect held. A relaxation stops, often at its first step in the second functional, once it is predicted to gain under 4 meV more in the first or 8 meV in the second, and that gain is counted. One that runs out of steps may have up to 50 meV left. The size correction (after Kumagai and Oba) uses a static permittivity of 16 to 20 by axis.", "Only the nearest neighbours are listed, so longer bonds may be left out.", "The remaining notes are on the crystal's structure and ground state.", "The gap in r²SCAN+rVV10 is typically 20 to 30% too narrow, by our tests."], "caution": "Some of these results are doubtful; see the notes after them.", "structure": {"cell": {"a": 10.573, "b": 3.605, "c": 4.424}, "sites": [["Ge", "4c", 0.1244, 0.25, 0.1302], ["S", "4c", 0.3476, 0.25, 0.9902]], "relaxed_in": "r²SCAN+rVV10", "starting_structure": "a measured one from the Crystallography Open Database"}, "values": {"host_band_gap_eV": 1.69, "stable_charges": [1, 0, -1], "transition_levels": [{"charges": "+1/0", "above_valence_band_eV": 0.96, "below_conduction_band_eV": 0.73}, {"charges": "0/-1", "above_valence_band_eV": 0.96, "below_conduction_band_eV": 0.73}]}, "ground_state": {"method": "r²SCAN+rVV10", "program": "our DFT code", "energy_above_hull_meV_per_atom": 20, "magnetic_order": "none"}, "notes_on_the_results": {"notes": ["VASP then ran HSE06 on three of the defect's structures and on the perfect cell, with the atoms held. Those are the states that were stable in r²SCAN or might become so, and the hybrid hasn't tested any other charge. The valence-band top is the perfect cell's highest level, moved by r²SCAN's step from its k-point to the true top, and the gap of 1.7 eV is HSE06's by our DFT code.", "As the Fermi level rises through the gap, the defect's charge goes from +1 to 0, then −1. (+1/0) lies 0.96 eV above the valence-band top and 0.73 eV below the conduction-band bottom. (0/−1) lies 0.96 eV above the valence-band top and 0.73 eV below the conduction-band bottom.", "Counting from the valence-band top, the study from r²SCAN+rVV10's energies, in the same gap, has (+1/0) at 0.79 eV; (0/−1) at 0.96 eV.", "At a charge of −1, it has 3 S at 2.37 to 2.41 Å and 2 Ge at 2.83 to 2.87 Å, where Ge had 3 S at 2.43 Å, and lies 0.3 Å off the site. At a charge of 0, with one unpaired electron, it has 3 S at 2.33 to 2.40 Å, where Ge had 3 S at 2.43 Å, and lies 0.4 Å off the site. At a charge of +1, it has 4 S at 2.30 to 2.53 Å, where Ge had 3 S at 2.43 Å, and lies 0.8 Å off the site, and one S atom has moved 0.8 Å towards the defect's site.", "The charge 0 is stable by only 0.01 eV, which is within this method's error, so it may not be stable at all."]}, "run_times": {"this_property": ["Our DFT code, r²SCAN single point, 2 runs (8 atoms): 4 s (60 k-points) and 7 s (240 k-points) on 4 vCPUs (AMD EPYC).", "Our DFT code, r²SCAN single point with band energies, 3 runs (8 atoms): from 4 s (60 k-points, bands at 14 k-points) to 10 s (60 k-points, bands at 100 k-points) on 4 vCPUs (AMD EPYC), summing to 21 s.", "Our DFT code, HSE06 single point with band energies (8 atoms, 96 k-points, bands at 3 k-points): 56 s on 16 vCPUs (AMD EPYC).", "Our DFT code, r²SCAN DFPT Γ-point phonons, permittivity and Born charges with their ground state (8 atoms, 120 k-points, 576-point k-mesh for the density and further k-points of its own for the field's response): 55 s on 16 vCPUs (AMD EPYC).", "pydefect, finite-size charge corrections, 8 runs: 2 to 3 s each on 4 vCPUs, summing to 19 s.", "Its runs, timed or not, include those on the perfect crystal, and the semilocal search for the defect's structures."]}}